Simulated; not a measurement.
{"formula": "UOBr3", "space_group": "C2/m", "property": "effective masses", "method": {"name": "r²SCAN+rVV10 without spin–orbit coupling or phonons, as the bare bands' conductivity masses, averaged over each edge's carriers at 300 K", "program": "The DFT code and BoltzTraP2 26.3.1"}, "notes": ["A carrier's mass is the harmonic mean over directions.", "The distance to the next band is the least at one k-point, among the states within 0.1 eV of the edge.", "The moments are held in their order, which a real crystal may have lost at 300 K. Another order, even of nearly the same energy, can halve or double a heavy mass.", "Values are capped at 50 mₑ. A heavier mass is only rough, and the interpolation's noise can make it far too light.", "In reality an actinide's 5f bands are much changed by spin–orbit coupling and by correlation, which are left out, so the figures for any edge that is made of them are only a rough guide.", "Coordinates of k are in the reciprocal axes of the conventional cell.", "The remaining notes are on the crystal's structure and ground state.", "A partly filled 5f shell has several states in r²SCAN, and a calculation can end in one that is up to 0.1 eV per atom above the lowest, with another gap and another ranking of the magnetic orders.", "The ground state's moments on uranium are the spins alone, without the orbital moments that spin–orbit coupling brings. The real moments on uranium, and their order, may be quite different, or they may vanish.", "r²SCAN puts the filled 5f levels of uranium too high and the empty ones too low, so the real gap may be much wider than r²SCAN's, as it was by 1.5 to 2 eV in our tests of three dioxides.", "With spin–orbit coupling a gap in r²SCAN+rVV10 is usually too narrow, so it needn't be nearer the real one than the gap without.", "r²SCAN+rVV10 can choose the wrong magnetic order, or give one to a crystal that really has none."], "caution": "Some of these results are doubtful; see the notes after them.", "values": {"electron_mass_mₑ": 9.1, "electron_masses_by_direction_mₑ": {"along b": 3.1, "at 6° from a": "over 50", "at 6° from the normal to the ab plane": "over 50"}, "electron_density_of_states_mass_mₑ": 17, "effective_density_of_conduction_states_at_300_K_per_cm3": 1.7e+21, "conduction_bottom_at": "near k = (0.94, 0.22, −0.5)", "distance_to_the_next_conduction_band_of_its_spin_eV": 0.25, "hole_mass_mₑ": 14, "hole_masses_by_direction_mₑ": {"along b": 4.9, "along a": "over 50", "normal to the ab plane": "over 50"}, "hole_density_of_states_mass_mₑ": 11, "effective_density_of_valence_states_at_300_K_per_cm3": 8.8e+20, "valence_top_at": "zone-boundary point k = (0, 0, 0.5)", "distance_to_the_next_valence_band_of_its_spin_eV": 0.56}, "structure": {"cell": {"a": 16.806, "b": 3.916, "c": 9.728, "beta": 118.66}, "sites": [["U", "4i", 0.2128, 0, 0.3123], ["O", "4i", 0.268, 0, 0.5873], ["Br", "4i", 0.0417, 0, 0.25], ["Br", "4i", 0.38, 0, 0.3547], ["Br", "4i", 0.3338, 0, 0.9361]], "relaxed_in": "r²SCAN+rVV10", "starting_structure": "a calculated one, made by putting other elements into a structure from the Materials Project or the Crystallography Open Database and relaxing it with the learned potential PET-OMat"}, "ground_state": {"method": "r²SCAN+rVV10", "program": "dft", "energy_above_hull_meV_per_atom": 0, "magnetic_order": "antiferromagnetic"}, "notes_on_the_results": {"notes": ["Electrons, whose edge lies at a point near k = (0.94, 0.22, −0.5): 3.13 mₑ along b, 120 at 6° from a and 750 at 6° from the normal to the ab plane, with a harmonic mean of 9.11. Their density-of-states mass, with all bands and valleys, is 16.7 mₑ. At the edge's own wavevector, the next band of its spin lies 0.44 eV higher. Among the states within 0.1 eV of the edge, that vertical distance falls to about 0.25 eV.", "Holes, whose edge lies at the zone-boundary point k = (0, 0, 0.5): 4.94 mₑ along b, 77 along a and 620 normal to the ab plane, with a harmonic mean of 13.8. Their density-of-states mass, with all bands and valleys, is 10.7 mₑ. At the edge's own wavevector, the next band of its spin lies 0.56 eV lower. Among the states within 0.1 eV of the edge, that vertical distance is no smaller.", "HSE06 puts the valence top at zone-boundary point k = (1, 0, −0.5), so the holes' masses may differ from these.", "The gap of these bands, 0.91 eV, is well under HSE06's, 2.50, so their edges may be other states than the real ones, or have other shapes.", "The remaining notes are on the crystal's structure and ground state.", "The crystal's relaxation moved far from the starting structure."], "on_the_method": {"known_error": "We have no test on magnets or on bands as narrow as its electrons' and holes', whose masses depend strongly on the functional, and whose real carriers often hop as small polarons."}}, "run_times": {"this_property": ["r²SCAN+rVV10 single point with band energies, 6 runs (10 atoms, 144 k-points, spin-polarised): from 8 s (bands at 1 k-point) to 67 s (bands at 320 k-points) on 16 vCPUs, summing to 3.3 min.", "BoltzTraP2, band interpolation and Boltzmann transport (10 atoms, 8 bands, 336 irreducible k-points): 6 s on 4 vCPUs (Intel Xeon).", "Together these used 54 vCPU-minutes."]}}